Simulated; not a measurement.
{"formula": "GdWO4Br", "space_group": "P-1", "property": "phonon spectrum", "method": {"name": "harmonic phonons by finite displacements in r²SCAN", "program": "The DFT code for the forces and phonopy 4.13 for the interpolation, with our own scripts for the force constants and sums", "known_error": "In our tests of r²SCAN on magnetic insulators, mostly with a U, the highest optical frequency at Γ, without any longitudinal shift, was typically 1% from the measured one and at worst 35% (17 crystals), and the entropy, which lacks the spins' part, up to 22% too low (4)."}, "notes": ["The force constants are from frozen waves at 8 distinct wavevectors, on a superlattice that is at least 13 Å across.", "The LO–TO splitting is from Born charges and ε∞ found by perturbation theory with PBEsol+U, on the crystal as relaxed in PBEsol+U, with a U of 6.2 eV on W, so the longitudinal modes and the highest frequency are less sure than the rest.", "The optical frequencies at Γ are without the shift of the longitudinal modes.", "The sums over the modes are given whether or not the crystal survives to each temperature, and leave out anharmonicity, thermal expansion and the spins' part.", "The forces are those of its calculated ferrimagnetic order at 0 K.", "An instability between the calculated wavevectors could be missed, as could a weak one to a uniform strain.", "The Debye temperature is that of a Debye spectrum with the same mean frequency, and can lie far from the usual one, which rests on the sound waves.", "Wavevectors q are in the reciprocal axes of the conventional cell.", "The values leave out spin–orbit coupling.", "The remaining notes are on the crystal's structure and ground state.", "The gap in r²SCAN is typically 20 to 30% too narrow, by our tests.", "r²SCAN can choose the wrong magnetic order, or give one to a crystal that really has none."], "caution": "Some of these results are doubtful; see the notes after them.", "structure": {"cell": {"a": 6.968, "b": 7.311, "c": 11.032, "alpha": 104.19, "beta": 107.91, "gamma": 93.75}, "sites": [["Gd", "2i", 0.1185, 0.3432, 0.2332], ["Gd", "2i", 0.1573, 0.1157, 0.7318], ["W", "2i", 0.2274, 0.8147, 0.133], ["W", "2i", 0.2694, 0.5904, 0.6261], ["O", "2i", 0.099, 0.013, 0.1803], ["O", "2i", 0.1316, 0.6425, 0.1985], ["O", "2i", 0.1577, 0.7871, 0.7007], ["O", "2i", 0.1606, 0.7323, 0.9592], ["O", "2i", 0.164, 0.5065, 0.4503], ["O", "2i", 0.2231, 0.4081, 0.6981], ["O", "2i", 0.4654, 0.3488, 0.332], ["O", "2i", 0.5054, 0.1241, 0.7944], ["Br", "2i", 0.2395, 0.0004, 0.4799], ["Br", "2i", 0.313, 0.2841, 0.0201]], "relaxed_in": "r²SCAN", "starting_structure": "a calculated one from the Materials Project"}, "values": {"has_imaginary_modes": false, "highest_frequency_cm-1": 996, "optical_frequencies_at_gamma_cm-1": [22, 36, 39, 48, 51, 54, 57, 68, 73, 73, 77, 84, 89, 92, 99, 100, 104, 104, 109, 112, 114, 123, 124, 126, 136, 138, 140, 144, 145, 150, 155, 156, 159, 163, 166, 183, 186, 199, 199, 212, 212, 213, 217, 224, 229, 264, 276, 281, 283, 293, 310, 313, 316, 318, 324, 327, 332, 340, 348, 350, 370, 380, 381, 393, 399, 754, 757, 797, 798, 818, 831, 832, 844, 851, 868, 886, 929, 979, 980, 982, 988], "highest_longitudinal_frequency_at_gamma_cm-1": 991, "frequencies_at_zone_boundary_cm-1": {"q = (0, 0, 1/2)": [15, 21, 29, 32, 34, 41, 43, 50, 56, 61, 64, 67, 71, 80, 80, 84, 85, 99, 100, 107, 108, 114, 115, 118, 119, 121, 126, 132, 133, 145, 147, 147, 154, 158, 159, 162, 172, 181, 183, 186, 199, 201, 206, 210, 220, 221, 228, 228, 266, 275, 280, 284, 299, 299, 313, 320, 324, 324, 327, 331, 342, 350, 353, 373, 377, 384, 388, 406, 757, 758, 797, 800, 822, 824, 848, 849, 869, 877, 923, 924, 979, 981, 984, 985], "q = (1/2, 0, 0)": [22, 32, 34, 43, 48, 48, 55, 57, 59, 64, 66, 71, 74, 78, 84, 86, 94, 97, 102, 103, 108, 115, 115, 123, 125, 131, 135, 137, 138, 141, 142, 146, 149, 150, 156, 156, 163, 168, 172, 177, 185, 196, 213, 214, 221, 225, 229, 231, 278, 281, 288, 291, 293, 305, 306, 312, 318, 323, 332, 333, 346, 351, 353, 364, 381, 386, 395, 410, 753, 756, 799, 800, 821, 822, 832, 839, 859, 869, 923, 953, 980, 986, 989, 991], "q = (1/2, 0, 1/2)": [24, 31, 41, 42, 48, 49, 51, 52, 59, 60, 72, 74, 77, 82, 85, 89, 90, 93, 97, 105, 108, 116, 116, 120, 125, 127, 131, 135, 139, 142, 145, 145, 150, 150, 154, 159, 160, 170, 174, 181, 190, 204, 205, 212, 224, 226, 230, 233, 273, 283, 290, 293, 294, 300, 307, 311, 319, 324, 325, 338, 346, 352, 353, 368, 374, 391, 398, 402, 751, 760, 799, 802, 815, 826, 832, 844, 848, 878, 932, 936, 981, 983, 990, 992], "q = (0, 1/2, 1/2)": [29, 33, 39, 43, 45, 46, 54, 56, 58, 61, 75, 77, 78, 81, 91, 95, 100, 100, 101, 111, 113, 114, 119, 123, 125, 126, 132, 132, 135, 140, 143, 148, 153, 154, 155, 160, 165, 171, 172, 186, 199, 201, 205, 212, 212, 216, 229, 232, 269, 274, 284, 299, 301, 302, 315, 316, 322, 322, 329, 335, 341, 349, 350, 369, 377, 380, 387, 397, 768, 782, 799, 813, 820, 824, 843, 846, 874, 890, 906, 925, 979, 981, 983, 983], "q = (0, 1/2, 0)": [30, 33, 38, 42, 47, 50, 54, 54, 58, 63, 68, 76, 86, 87, 91, 92, 95, 100, 101, 108, 112, 116, 117, 122, 127, 127, 129, 132, 137, 137, 146, 149, 151, 158, 159, 162, 163, 164, 173, 190, 198, 201, 204, 210, 214, 214, 228, 229, 270, 279, 285, 290, 298, 312, 313, 315, 320, 324, 325, 337, 339, 349, 350, 372, 378, 378, 384, 398, 768, 789, 801, 820, 827, 832, 833, 841, 850, 898, 905, 928, 978, 979, 985, 985], "q = (1/2, 1/2, 1/2)": [40, 44, 48, 50, 55, 56, 60, 60, 64, 66, 76, 77, 82, 85, 93, 96, 99, 100, 108, 109, 115, 119, 122, 124, 125, 128, 131, 131, 135, 138, 139, 145, 147, 152, 152, 161, 162, 168, 170, 173, 182, 201, 203, 210, 217, 226, 236, 236, 278, 281, 292, 294, 299, 305, 312, 314, 319, 321, 334, 335, 343, 356, 359, 368, 371, 373, 386, 393, 761, 762, 802, 814, 825, 830, 839, 843, 862, 882, 921, 924, 979, 981, 986, 996], "q = (1/2, 1/2, 0)": [42, 45, 46, 50, 55, 57, 57, 63, 70, 71, 74, 76, 82, 88, 90, 92, 98, 99, 104, 109, 113, 117, 120, 122, 124, 128, 131, 132, 137, 139, 141, 150, 151, 151, 157, 160, 163, 164, 167, 172, 181, 199, 201, 218, 218, 225, 233, 235, 282, 283, 289, 291, 299, 304, 312, 314, 318, 324, 334, 336, 345, 355, 360, 366, 372, 374, 385, 392, 760, 763, 811, 812, 820, 822, 836, 845, 867, 896, 905, 926, 978, 983, 989, 995]}, "dispersion_cm-1": {"(ζ, 0, 0)": {"ζ = 0": [0, 0, 0, 23, 36, 39, 48, 51, 54, 57, 68, 73, 73, 77, 84, 89, 93, 99, 100, 103, 104, 109, 112, 114, 123, 125, 128, 138, 139, 140, 144, 145, 150, 155, 158, 162, 166, 171, 186, 193, 199, 201, 212, 212, 217, 223, 224, 229, 267, 276, 282, 283, 293, 311, 313, 316, 318, 324, 327, 332, 341, 348, 353, 370, 380, 381, 399, 410, 756, 757, 797, 798, 818, 832, 832, 847, 851, 886, 923, 947, 980, 981, 988, 990], "ζ = 1/4*": [15, 24, 25, 35, 43, 47, 49, 53, 58, 59, 67, 72, 75, 78, 84, 84, 92, 98, 103, 104, 105, 109, 117, 119, 124, 127, 130, 133, 140, 141, 142, 145, 147, 150, 158, 160, 169, 171, 179, 181, 193, 198, 212, 215, 218, 222, 229, 230, 274, 278, 284, 286, 295, 303, 314, 316, 318, 326, 328, 331, 343, 349, 353, 367, 381, 383, 396, 411, 754, 757, 798, 799, 818, 824, 835, 845, 853, 878, 923, 949, 981, 984, 988, 990], "ζ = 1/2": [22, 32, 34, 43, 48, 48, 55, 57, 59, 64, 66, 71, 74, 78, 84, 86, 94, 97, 102, 103, 108, 115, 115, 123, 125, 131, 135, 137, 138, 141, 142, 146, 149, 150, 156, 156, 163, 168, 172, 177, 185, 196, 213, 214, 221, 225, 229, 231, 278, 281, 288, 291, 293, 305, 306, 312, 318, 323, 332, 333, 346, 351, 353, 364, 381, 386, 395, 410, 753, 756, 799, 800, 821, 822, 832, 839, 859, 869, 923, 953, 980, 986, 989, 991]}, "(0, ζ, 0)": {"ζ = 0": [0, 0, 0, 25, 36, 39, 48, 53, 54, 57, 68, 73, 73, 77, 84, 89, 93, 99, 100, 104, 104, 109, 112, 114, 123, 126, 127, 138, 140, 140, 144, 149, 150, 155, 159, 163, 166, 170, 184, 186, 199, 200, 212, 212, 217, 221, 224, 229, 265, 276, 283, 289, 293, 311, 313, 318, 319, 324, 327, 332, 342, 348, 349, 370, 380, 381, 396, 399, 757, 789, 797, 818, 824, 831, 832, 844, 851, 886, 901, 931, 979, 980, 986, 988], "ζ = 1/4*": [13, 22, 33, 38, 45, 48, 54, 54, 56, 60, 68, 74, 80, 82, 84, 89, 93, 99, 102, 104, 108, 110, 115, 116, 124, 126, 132, 135, 138, 141, 144, 149, 149, 155, 157, 163, 167, 169, 177, 188, 198, 203, 206, 211, 216, 217, 226, 230, 267, 279, 282, 290, 295, 311, 314, 316, 320, 322, 327, 336, 340, 348, 350, 371, 379, 380, 389, 399, 762, 789, 799, 819, 826, 831, 833, 842, 851, 892, 903, 930, 979, 980, 985, 987], "ζ = 1/2": [30, 33, 38, 42, 47, 50, 54, 54, 58, 63, 68, 76, 86, 87, 91, 92, 95, 100, 101, 108, 112, 116, 117, 122, 127, 127, 129, 132, 137, 137, 146, 149, 151, 158, 159, 162, 163, 164, 173, 190, 198, 201, 204, 210, 214, 214, 228, 229, 270, 279, 285, 290, 298, 312, 313, 315, 320, 324, 325, 337, 339, 349, 350, 372, 378, 378, 384, 398, 768, 789, 801, 820, 827, 832, 833, 841, 850, 898, 905, 928, 978, 979, 985, 985]}, "(0, 0, ζ)": {"ζ = 0": [0, 0, 0, 22, 36, 39, 48, 51, 54, 57, 68, 73, 73, 77, 84, 89, 92, 99, 100, 104, 104, 109, 114, 114, 123, 126, 127, 138, 140, 143, 144, 150, 154, 155, 157, 161, 166, 181, 186, 189, 199, 199, 212, 212, 215, 220, 224, 230, 264, 276, 281, 283, 293, 311, 313, 318, 319, 324, 330, 332, 341, 348, 356, 370, 380, 381, 394, 399, 757, 758, 797, 799, 818, 832, 843, 851, 862, 886, 915, 929, 979, 980, 982, 988], "ζ = 1/4*": [10, 17, 20, 31, 37, 40, 44, 48, 52, 57, 64, 68, 77, 80, 81, 85, 90, 99, 103, 104, 107, 111, 114, 116, 120, 124, 129, 129, 137, 144, 147, 150, 154, 155, 159, 163, 169, 179, 186, 187, 199, 200, 208, 211, 219, 220, 226, 229, 265, 276, 280, 283, 295, 306, 313, 319, 321, 324, 329, 332, 341, 349, 355, 371, 378, 383, 391, 403, 757, 758, 797, 799, 819, 828, 845, 851, 865, 882, 918, 928, 979, 981, 983, 987], "ζ = 1/2": [15, 21, 29, 32, 34, 41, 43, 50, 56, 61, 64, 67, 71, 80, 80, 84, 85, 99, 100, 107, 108, 114, 115, 118, 119, 121, 126, 132, 133, 145, 147, 147, 154, 158, 159, 162, 172, 181, 183, 186, 199, 201, 206, 210, 220, 221, 228, 228, 266, 275, 280, 284, 299, 299, 313, 320, 324, 324, 327, 331, 342, 350, 353, 373, 377, 384, 388, 406, 757, 758, 797, 800, 822, 824, 848, 849, 869, 877, 923, 924, 979, 981, 984, 985]}}, "density_of_states": {"bin_width_cm-1": 50, "percent_of_modes": [6, 15, 17, 10, 8, 6, 10, 7, 0, 0, 0, 0, 0, 0, 0, 3, 7, 2, 2, 5]}, "mean_frequency_cm-1": 316, "mean_frequency_by_element_cm-1": {"Gd": 124, "W": 200, "O": 447, "Br": 98}, "debye_temperature_of_the_mean_frequency_K": 606, "widest_gap_cm-1": 334, "branch_groups": [{"branches": 48, "range_cm-1": [0, 237], "kinetic_energy_percent": {"O": 30, "Br": 25, "Gd": 25, "W": 20}}, {"branches": 20, "range_cm-1": [264, 417], "kinetic_energy_percent": {"O": 94}}, {"branches": 12, "range_cm-1": [751, 954], "kinetic_energy_percent": {"O": 89, "W": 11}}, {"branches": 4, "range_cm-1": [977, 996], "kinetic_energy_percent": {"O": 99}}], "zero_point_energy_meV_per_atom": 58.8, "vibrational_free_energy_meV_per_atom": {"50 K": 58, "100 K": 54, "200 K": 38, "298 K": 13, "600 K": -100, "1000 K": -306}, "vibrational_entropy_J_per_K_mol_atoms": {"50 K": 4.0, "100 K": 10.3, "200 K": 20.5, "298 K": 28.0, "600 K": 43.1, "1000 K": 55.2}, "isochoric_heat_capacity_J_per_K_mol_atoms": {"50 K": 6.3, "100 K": 12.0, "200 K": 17.4, "298 K": 19.9, "600 K": 23.1, "1000 K": 24.2}, "isochoric_specific_heat_at_298_K_J_per_g_K": 0.287, "mean_on_site_force_constant_N_per_m": {"Gd": 176, "W": 1037, "O": 273, "Br": 57}, "rms_displacement_along_one_axis_at_298_K_Å": null, "rms_displacement_along_one_axis_at_0_K_Å": null, "rms_displacement_by_axis_at_298_K_Å": null}, "ground_state": {"method": "r²SCAN", "program": "dft", "energy_above_hull_meV_per_atom": 0, "magnetic_order": "ferrimagnetic", "kind_of_order_is_decided_in_this_method": false}, "notes_on_the_results": {"notes": ["No mode is imaginary at the wavevectors that were calculated. Between them the interpolation dips to 3i cm⁻¹ in a few modes, which is probably its own error.", "The zone's boundary is listed only where a wave doubles the cell. The softest mode there has 61% of its kinetic energy on Br, 19% on Gd and 11% on O, and moves the atoms mostly along b. Br moves furthest.", "The displacements are unsettled and may be far off, and the sums at 50 to 200 K are less sure than the rest, since they rest on the longest waves, which the interpolation makes too soft.", "The dispersion's lines are in the reciprocal axes of the conventional cell, and run from Γ up to the wave that doubles the primitive cell. A point with * is interpolated, which is least sure for the lowest branches, and can make a real mode imaginary. At ζ = 0 the longitudinal modes have their shift for that direction. Here the interpolation may well make the lowest modes too soft.", "The remaining notes are on the crystal's structure and ground state.", "The magnetic order is undecided, since the lowest states are too close to rank with confidence. Its opposed Gd moments are equal, as in an antiferromagnet, and it counts as ferrimagnetic only because no symmetry relates their sites."]}, "run_times": {"this_property": ["r²SCAN single point, 379 runs (spin-polarised): from 31 s (28 atoms, 48 k-points) to 5.0 min (56 atoms, 24 k-points) on 16 vCPUs, summing to 15 h.", "PBEsol+U single point, 2 runs (28 atoms, spin-polarised): 13 s (20 k-points) and 36 s (84 k-points) on 16 vCPUs (Intel Xeon).", "PBEsol+U relaxation (28 atoms, 20 k-points, spin-polarised, 9 steps): 60 s on 16 vCPUs (Intel Xeon).", "PBEsol+U single point with band energies, 2 runs (28 atoms, 84 k-points, spin-polarised): 92 s (bands at 69 k-points) and 1.8 min (bands at 108 k-points) on 16 vCPUs (Intel Xeon).", "PBEsol+U DFPT permittivity and Born charges with their ground state (28 atoms, 40 k-points, further k-points of its own for the field's response, spin-polarised): 6.0 min on 16 vCPUs (Intel Xeon).", "phonopy, phonon spectrum and thermal properties from given force constants (28 atoms): 15 s on 4 vCPUs (AMD EPYC).", "phonopy, phonon density of states from given force constants (28 atoms): 4 s on 4 vCPUs (AMD EPYC).", "phonopy, phonon dispersion from given force constants (28 atoms): 2 s on 4 vCPUs (AMD EPYC).", "Together these used 244 vCPU-hours."]}}